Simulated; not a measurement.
{"formula": "CoNi2Rh", "space_group": "Ama2", "property": "magnetic moments under pressure", "method": {"name": "r²SCAN, from cells of slightly less and more volume with the shape and atoms relaxed, at 0 K", "program": "dft", "known_error": "In our tests of r²SCAN on three strongly magnetic metals, the net moment's fall with pressure was within 12% of the measured one in two of them, but three times too small in YFe₂, and in 29 crystals whose d ln m/d ln V was 1 or more, another meta-GGA found no magnetic order in half, and typically differed by a factor of two in the rest."}, "notes": ["The remaining notes are on the crystal's structure and ground state.", "r²SCAN puts the magnetic metals Cr, Fe and Co too low in energy beside many of their compounds, so one that has been made can seem unstable, most of all where that element is among its competing phases.", "r²SCAN can give a metal moments that are too large, or that the real one lacks, and can choose the wrong order."], "caution": "The crystal's structure or ground state is in some doubt; see the notes after the results.", "structure": {"cell": {"a": 4.087, "b": 8.823, "c": 5.127}, "sites": [["Co", "4b", 0.25, 0.0826, 0], ["Ni", "4b", 0.25, 0.0821, 0.4843], ["Ni", "4b", 0.25, 0.3368, 0.7464], ["Rh", "4b", 0.25, 0.3356, 0.2424]], "relaxed_in": "r²SCAN", "starting_structure": "a calculated one from the Alexandria database"}, "values": {"log_moment_slope_with_log_volume": 0.59, "hydrostatic_bulk_modulus_GPa": 226}, "ground_state": {"method": "r²SCAN", "program": "dft", "energy_above_hull_meV_per_atom": 2, "magnetic_order": "ferromagnetic"}, "notes_on_the_results": {"notes": ["With 2% less and more volume (steps of 0.02 in ln V), and the shape and atoms relaxed, in the same magnetic order, the pressure changes by +4.74 and −4.31 GPa, which is a bulk modulus of 226 GPa. Each 1% of volume changes a by 0.30%, b by 0.33% and c by 0.36%.", "The integral of the spin density's size, which is 1.34 μB per atom, changes by −1.24% when squeezed and by +1.14% when stretched, so d ln m/d ln V is 0.59. The net moment changes by −0.052 and +0.046 μB per formula unit.", "The remaining notes are on the crystal's structure and ground state.", "The ground state leaves out spin–orbit coupling, which is strong on Rh, and can change or remove the moments, and with them the order and any gap."]}, "run_times": {"this_property": ["r²SCAN relaxation in a fixed cell, 8 runs (8 atoms, 1,000 k-points, spin-polarised): from 42 s (2 steps) to 98 s (4 steps) on 16 vCPUs (Intel Xeon), summing to 8.4 min."]}}